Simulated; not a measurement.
{"formula": "FrNiPdF5", "space_group": "Imma", "property": "refractive index and optical absorption", "method": {"name": "r²SCAN+U by independent particles, moved to HSE06's gap, without excitons, local fields, phonons or spin–orbit coupling", "program": "dft", "known_error": "We have no test on magnets, and in our tests on 54 other crystals with direct gaps over 1.2 eV, it missed the refractive index measured below the gap by 3% on average."}, "notes": ["The onsets share the error of HSE06's gap. In our tests on 44 magnetic insulators of 3d metals, HSE06 missed the measured gap, mostly an edge of absorption, by 0.7 eV on average, and was usually too wide.", "The remaining notes are on the crystal's structure and ground state.", "Nearly all the compounds of Fr from which the hull is built are copies of like elements' compounds, so a missing competing phase is likelier than usual.", "In our tests on five chlorides and bromides, the gap in r²SCAN with a U was up to 1.5 eV too narrow. We have tested no fluoride, whose gap may be several eV too narrow.", "r²SCAN+U can choose the wrong magnetic order, or give one to a crystal that really has none."], "caution": "Some of these results are doubtful; see the notes after them.", "structure": {"cell": {"a": 6.677, "b": 7.549, "c": 10.549}, "sites": [["Fr", "4e", 0, 0.25, 0.6212], ["Ni", "4a", 0, 0, 0], ["Pd", "4c", 0.25, 0.25, 0.25], ["F", "4e", 0, 0.25, 0.9318], ["F", "16j", 0.221, 0.0635, 0.1205]], "relaxed_in": "r²SCAN+U (U = 2.4 eV on Ni)", "starting_structure": "a guess, made by putting other elements into another crystal's structure, with its cell estimated from like compounds, by learned potentials and a fit to DFT's volumes"}, "values": {"refractive_index_at_long_wavelengths": 1.66, "electronic_permittivity": 2.74, "refractive_index_at_589_nm": 1.68, "refractive_index_at_589_nm_by_polarisation": {"along a": 1.64, "along b": 1.69, "along c": 1.7}, "birefringence_at_long_wavelengths": 0.048, "birefringence_at_589_nm": 0.056, "abbe_number": 37, "onset_of_direct_absorption_at_1_per_μm_eV": 4.11, "onset_above_band_gap_eV": 0.97, "onset_of_direct_absorption_at_10_per_μm_eV": 5.38, "direct_absorption_at_589_nm_per_μm": 0, "efficiency_of_an_ideal_solar_cell_0.5_μm_thick_by_direct_absorption_percent": 1.1}, "ground_state": {"method": "r²SCAN+U", "program": "dft", "energy_above_hull_meV_per_atom": 0, "magnetic_order": "antiferromagnetic"}, "notes_on_the_results": {"notes": ["Every transition is moved up by 1.79 eV, which makes the least direct gap 3.16 eV, as in HSE06. That is also its band gap, to within 0.02 eV.", "The transition across r²SCAN+U's least direct gap, at Γ, is forbidden or nearly so: its Kane energy 2|p|²/m is under 0.01 eV. No transition at that point up to 3.0 eV higher has a mean Kane energy of 1 eV.", "Direct absorption that is under 1 per μm, but can still matter in a thick piece, begins at the least direct gap of 3.16 eV.", "Some polarisation reaches 1 per μm at 3.32 eV, but from 3.53 to 4.09 eV none does, and only at 4.18 eV do they all. By axis, it is first reached at 4.18 eV along a, 4.11 eV along b and 3.32 eV along c. In between, the strongest absorption falls back to 0.47 per μm, at 3.96 eV.", "Up to 10 eV, the mean ε₂, smoothed by 0.1 eV, has 5 peaks, of which the lowest in energy and the most prominent are 0.26 at 4.4 eV, 1.1 at 5.6 eV, 3.3 at 7.4 eV and 2.4 at 8.5 eV.", "Sunlight (AM1.5G) offers 1.2 mA/cm² above the band gap of 3.14 eV, of which a film 500 nm thick on a mirror, with no reflection at its front, absorbs 0.4. With only the radiative loss of a perfect absorber with that gap, a film's efficiency would be 1.1%. That is as uncertain as the absorption near the edge.", "The shift exceeds the gap that it corrects, so the strength of the absorption near the edge is uncertain. Where that absorption is strong, the index is uncertain too, even at long wavelengths. In a magnet one shift for all transitions is crude, and those within an ion's own shell, which colour many such crystals, are missing.", "A weaker band lies below the main absorption, and the onset at 1 per μm may be either's."]}, "run_times": {"this_property": ["HSE06 single point with band energies (16 atoms, 3×3×3 k-mesh, bands at 4 k-points, spin-polarised): 37 s on 32 vCPUs (Intel Xeon).", "r²SCAN+U single point with independent-particle optics, 2 runs (16 atoms, 144 k-points, spin-polarised): 51 s (1 k-point for the optics, 42 empty bands) and 13 min (75 empty bands, k·p interpolation between the k-points) on 16 vCPUs (Intel Xeon).", "Together these used 4.0 vCPU-hours."]}}